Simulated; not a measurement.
{"formula": "La6Bi3Sb2Te", "space_group": "C2/m", "property": "Bader charges", "method": {"name": "r²SCAN+rVV10, with Bader's analysis of the density", "program": "our DFT code", "known_error": "In our tests on over 100 crystals, our DFT code's and VASP's mean charges of an element differed by 0.01 e in the median, and by about 0.3 e at most, in perchlorates, where our DFT code's match a calculation with all the electrons."}, "notes": ["A Bader charge is not an oxidation state: in a salt it's usually smaller, and in an alloy it also counts how the atoms share the space.", "Our own script averages the atoms' charges, and gives any maximum of the density on a bond between two like atoms of a non-metal or metalloid to those atoms.", "Electrons between the atoms, as in an electride, count as an atom's unless the density has a maximum there.", "The values leave out spin–orbit coupling."], "structure": {"cell": {"a": 20.228, "b": 4.646, "c": 9.282, "beta": 103.2}, "sites": [["La", "4i", 0.1681, 0, 0.0809], ["La", "4i", 0.1682, 0, 0.5874], ["La", "4i", 0.4986, 0, 0.2461], ["Bi", "2a", 0, 0, 0], ["Bi", "4i", 0.3347, 0, 0.6663], ["Sb", "4i", 0.3339, 0, 0.1679], ["Te", "2c", 0, 0, 0.5]], "relaxed_in": "r²SCAN+rVV10", "starting_structure": "a calculated one from the Alexandria database"}, "values": {"mean_charges_e": {"La": 1.57, "Bi": -1.57, "Sb": -1.66, "Te": -1.36}, "mean_basin_volumes_Å3": {"La": 24.9, "Bi": 46.6, "Sb": 45.6, "Te": 44.3}}, "ground_state": {"method": "r²SCAN+rVV10", "program": "our DFT code", "energy_above_hull_meV_per_atom": 4, "magnetic_order": "none"}, "run_times": {"this_property": ["Our DFT code, r²SCAN+rVV10 single point with Bader charges (12 atoms, 240 k-points): 28 s on 16 vCPUs (AMD EPYC)."]}}